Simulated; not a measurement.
{"step": "CH3C(C)N* → CH3CC* + N*", "face": "Co(0001)", "about": "Part of a network of reactions for the thermal atomic layer deposition of Co on itself. The slab was cut from the crystal at rev-vdW-DF2's lattice (a = 2.478, c = 4.003 Å), and is 6.0 Å thick, with its lowest 50% of atoms held. It's a magnet in rev-vdW-DF2, with up to 1.7 μB on an atom, and the learned potentials that proposed its structures take no spin. In rev-vdW-DF2's tests of this slab with Cl, CO and an adatom, a finer k-mesh than the energies' moved an energy of adsorption by up to 0.02 eV (1.2%), a wider cell (where the site was the same) by 0.01 eV (0.7%), and more held layers by 0.02 eV (0.9%), where the percentages are of those energies' mean size. r²SCAN+rVV10 makes the clean slab a stronger magnet than rev-vdW-DF2 does (1.80 μB an atom against 1.67), and can stand apart on it: counted from CH₄ and H₂, it puts a C atom 0.67 eV higher, against at most 0.13 on the pure metals without spin.", "method": "Plane-wave PAW DFT in our DFT code. rev-vdW-DF2 made the structures and vibrations, from starts that learned potentials proposed, and r²SCAN+rVV10, optB88-vdW and RPBE are single points on those structures. optB88-vdW is close kin to rev-vdW-DF2, so their agreement shows little, and RPBE has no dispersion, so it binds large fragments too weakly. A star marks what is adsorbed. Each fragment is alone in its cell on a clean face, where a film that grows is crowded and rough. Energies are electronic, with no zero-point energy unless they say so. The slab is Co64, with its lowest 32 atoms held, in a cell of 0.85 nm² by 22.5 Å, with a dipole correction. Its k-mesh is 2×2 shifted for structures and 3×3 shifted for energies, which are extrapolated from a Gaussian smearing of 0.2 eV. Each energy had a search for lower electronic states. rev-vdW-DF2's also tested for a magnet, and the other methods have spin only where it found one. Wavenumbers are with the slab held still, so by the reduced mass the stretch of a bond to one of its atoms is too low, by up to about half where that atom is much the lighter. Reactants and products are each at their lowest found, and apart, from runs that aren't among those timed here. Atoms count as bonded within 1.22 times the sum of their covalent radii plus 0.1 Å, and hollows of different stacking aren't told apart.", "search": "The learned potential PET-MAD began 18 scans and 40 guesses with the bonds half made, and refined the lowest, which it also tried at 24 other places. Another learned potential climbed from 32 copies of the lowest tops. DFT tried 3 of the lowest paths, and a lower one may exist. Moves between sites and conformers are taken to be faster than the step. One calculator jumped between all these structures, which is the likely cause of any warning on its trajectory's energy.", "known_errors": ["Against 15 barriers of small molecules on Ru, Rh, Ir and NiAl, derived from measurements (three are those of functionals that match molecular beams, one of them RPBE), the mean absolute error was 0.41 eV (46% of the mean size) in rev-vdW-DF2, 0.50 (55%) in r²SCAN+rVV10, 0.35 (39%) in optB88-vdW and 0.16 (18%) in RPBE. On average rev-vdW-DF2 put the 7 from the gas 0.56 eV (77%) too low, the 5 splittings on the surface 0.29 eV (31%) too low and the 3 recombinations 0.28 eV (22%) too high. In rev-vdW-DF2, 29 differences between them of over 0.2 eV (0.87 on average) were 58% off, and 86% had the right sign. So rev-vdW-DF2 missed our pass mark (0.2 eV and 25%, with differences under 50% off and 85% right in sign). RPBE met it. Trends between faces are barely tested. No measured case had a halogen, a precursor or a large ligand, or was on Mo or a silicide.", "A random 162 steps were searched again on PET-MAD alone, about three times as hard and from another seed. In rev-vdW-DF2 its top was over 0.1 eV lower (about 14% of a typical barrier) in 24, and that much higher in 11. Only 10 of the lower ones were converged saddles that lead to the products, and those were at most 0.5 eV lower.", "As a test of the program alone, VASP made r²SCAN+rVV10 single points on the same structures for 1099 steps of smaller fragments without spin. Its barriers differed from our DFT code's by a mean 0.004 eV (0.6% of their mean size), and by at most 0.03."], "outcome": "The top is a saddle that was converged on DFT's forces, with a negative curvature along its mode. DFT relaxations from its two sides gave the structures before and after it. Those could stop at 0.05 eV/Å, so either may be a shelf and no true minimum.", "top_above_the_reactants_eV": {"rev-vdW-DF2": 0.92, "r²SCAN+rVV10": 1.08, "optB88-vdW": 0.89, "RPBE": 0.94, "range": "0.19 eV, 20% of their mean size (0.19 eV without RPBE)"}, "reaction_energy_eV": {"rev-vdW-DF2": -0.26, "r²SCAN+rVV10": -0.07, "optB88-vdW": -0.25, "RPBE": -0.13, "range": "0.19 eV, 107% of their mean size (0.19 eV without RPBE)", "signs": "agree"}, "rates": {"about": "By transition-state theory, at kT/h over the highest in free energy of the top and the two sides, with no tunnelling, diffusion or count of equivalent paths. Where two fragments meet, a constant is per site, and is to be multiplied by both coverages. The adsorbate's atoms vibrate harmonically on a rigid slab, with imaginary modes and those under 50 cm⁻¹ raised to that, which understates the entropy of what is loosely bound.", "°C": [200, 300, 400], "forward": {"rev-vdW-DF2_zero_point_change_to_the_top_eV": -0.07, "rev-vdW-DF2_prefactor_over_the_top_at_300_°C_per_s": "1.7e+13", "log10_rate_constant_per_s": {"rev-vdW-DF2": [4.1, 5.8, 6.9], "r²SCAN+rVV10": [2.4, 4.3, 5.7], "optB88-vdW": [4.4, 6.0, 7.1], "RPBE": [3.8, 5.5, 6.8], "range": [2.0, 1.7, 1.4], "range_without_RPBE": [2.0, 1.7, 1.4]}}, "backward": {"rev-vdW-DF2_zero_point_change_to_the_top_eV": -0.02, "rev-vdW-DF2_prefactor_over_the_top_at_300_°C_per_s": "8.0e+12", "log10_rate_constant_per_s": {"rev-vdW-DF2": [0.5, 2.7, 4.3], "r²SCAN+rVV10": [0.8, 3.0, 4.5], "optB88-vdW": [0.9, 3.0, 4.5], "RPBE": [1.6, 3.6, 5.1], "range": [1.1, 0.9, 0.8], "range_without_RPBE": [0.4, 0.3, 0.2]}}}, "in_rev-vdW-DF2": {"apart": {"CH3C(C)N*": "C to 3 Co; C to 1 Co; N to 3 Co", "CH3CC*": "C to 3 Co (×2)", "N*": "N to 3 Co"}, "along_the_path": {"before": {"eV_against_the_top_on_the_structures_mesh": -0.94, "parting_C2–N7_Å": 1.38, "bonded": "C to 3 Co; C to 1 Co; N to 3 Co"}, "top": {"eV_against_the_top_on_the_structures_mesh": 0.0, "parting_C2–N7_Å": 1.97, "bonded": "C to 3 Co; C to 1 Co; N to 3 Co"}, "after": {"eV_against_the_top_on_the_structures_mesh": -0.92, "parting_C2–N7_Å": 3.1, "bonded": "C to 3 Co (×2); N to 3 Co"}}, "at_the_top": {"bonds_to_the_slab_Å": {"C1–Co(s)": [1.89, 1.9, 2.02], "C2–Co(s)": [1.98], "N7–Co(s)": [1.79, 1.79, 1.86]}, "own_bonds_Å": {"C1–C2": 1.34, "C2–C3": 1.47, "C3–H4": 1.1, "C3–H5": 1.1, "C3–H6": 1.1}, "bader_charge_e": -1.2, "bader_charges_e": {"C1": -0.45, "C2": -0.13, "C3": 0.08, "H4": 0.04, "H5": 0.04, "H6": 0.04, "N7": -0.83}, "work_function_eV": {"clean": 5.21, "with_it": 4.58}, "d_band_centre_of_the_bonded_atoms_when_clean_eV": -1.39, "moment_of_the_cell_μB": {"clean": 106.89, "with_it": 103.73}, "largest_move_of_a_slab_atom_Å": 0.1, "wavenumbers_cm-1": "420i 97 137 160 291 309 367 418 475 511 529 903 962 1018 1342 1401 1415 1543 2935 2990 3027", "structure_Å": "C1 0.00 0.00 1.29; C2 -0.02 1.14 1.99; C3 -0.34 1.76 3.28; H4 -0.36 2.85 3.20; H5 -1.33 1.39 3.63; H6 0.41 1.47 4.04; N7 1.30 2.31 1.12; Co(s) -1.30 -0.63 0.06; Co(s) 1.26 -0.66 0.04; Co(s) -0.06 1.60 0.07; Co(s) 2.52 1.53 0.05; Co(s) 1.22 3.76 0.08"}}, "run_times": ["a search for a fragment's poses with the learned potential PET-MAD (71 atoms): 471 s on 16 vCPUs (Intel Xeon).", "a search for a step's saddles with the learned potential PET-MAD (71 atoms): 655 s on 16 vCPUs (AMD EPYC).", "rev-vdW-DF2 search for a saddle and its ends in our DFT code, with the learned potential PET-MAD choosing the steps (71 atoms): 1,449 s on 16 vCPUs (Intel Xeon).", "rev-vdW-DF2 relaxation of a slab in our DFT code (64 atoms): 82 s on 16 vCPUs (Intel Xeon).", "rev-vdW-DF2 single point on a slab in our DFT code, with a search for lower electronic states, 3 runs (64 to 71 atoms): 138 to 294 s each on 16 vCPUs (Intel Xeon).", "r²SCAN+rVV10 single point on a slab in our DFT code, with a search for lower electronic states, 2 runs (64 to 71 atoms): 241 to 396 s each on 16 vCPUs (AMD EPYC).", "optB88-vdW single point on a slab in our DFT code, with a search for lower electronic states, 2 runs (64 to 71 atoms): 185 to 277 s each on 16 vCPUs (AMD EPYC, Intel Xeon).", "RPBE single point on a slab in our DFT code, with a search for lower electronic states, 2 runs (64 to 71 atoms): 124 to 200 s each on 16 vCPUs (AMD EPYC, Intel Xeon).", "searches for saddles and their ends with a learned potential, and not DFT (71 atoms): 12 s on one shared H100.", "rev-vdW-DF2 force constants of an adsorbate by finite differences in our DFT code, 2 runs (71 atoms): 479 to 1,075 s each on 16 vCPUs (AMD EPYC, Intel Xeon)."]}